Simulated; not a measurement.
{"formula": "AgHgAsS3", "space_group": "Cc", "property": "large polarons", "method": {"name": "r²SCAN, by Fröhlich's model and Feynman's solution of it, from the band masses, the Born charges and the vibrations at Γ", "program": "dft", "known_error": "In our tests on six simple semiconductors and halides, the electrons' coupling lay within 20% of the value that follows from measurements in five (listed by Devreese, arXiv:cond-mat/0004497) and was half of it in CuCl (whose measured phonon we took from memory), and holes, edges of d or f bands and compounds of Pb, Bi or Po weren't tested."}, "notes": ["Spin–orbit coupling is left out. Where an edge is made of the levels of Hg or As, other than s levels, it can change that carrier's mass severalfold, and the other values change with the mass.", "Masses are in electron masses, at the polar phonons' energy from each band edge, and α is the Fröhlich coupling. The model leaves out short-range forces, which can trap a carrier whatever its α.", "Here k is in the reciprocal vectors of the cell that is given.", "The remaining notes are on the crystal's structure and ground state.", "r²SCAN puts Cu's and Ag's filled d levels too high, so such a compound's gap is typically 0.6 to 1.1 eV too narrow, and can close."], "caution": "Some of these results are doubtful; see the notes after them.", "structure": {"cell": {"a": 6.701, "b": 11.339, "c": 7.848, "beta": 114.13}, "sites": [["Ag", "4a", 0, 0.0195, 0], ["Hg", "4a", 0.0231, 0.3189, 0.5332], ["As", "4a", 0.0278, 0.3528, 0.0485], ["S", "4a", 0.3953, 0.375, 0.1936], ["S", "4a", 0.4268, 0.0093, 0.1742], ["S", "4a", 0.469, 0.2855, 0.7377]], "relaxed_in": "r²SCAN", "starting_structure": "a measured one from the Crystallography Open Database"}, "values": {"electron_frohlich_coupling": null, "electron_polaron_binding_meV": null, "electron_polaron_mass_m_e": null, "hole_frohlich_coupling": null, "hole_polaron_binding_meV": null, "hole_polaron_mass_m_e": null, "mean_longitudinal_polar_phonon_meV": null}, "ground_state": {"method": "r²SCAN", "program": "dft", "energy_above_hull_meV_per_atom": 4, "magnetic_order": "none"}, "notes_on_the_results": {"notes": ["A polar vibration is so soft that the coupling depends on small errors in the forces. The lowest polar one lies at 26 cm⁻¹, and its kinetic energy is 50% Hg and 31% Ag. Adding (2.5 meV)² to the square of each vibration's energy changes the coupling by more than our limit of 8%.", "ε∞ is 8.17 and ε₀ is 20.9, and 1/ε∞ − 1/ε₀, as a mean over directions, is 0.0742. The longitudinal polar modes that screen most lie between 4 and 42 meV. One mean stands for them only roughly. Of all this, only ε∞ counts as a value.", "Electrons, at Γ: the conductivity mass is 0.65, and α uses ⟨√m⟩² = 0.72. Summed over the polar modes, α is 2.23, and with a mean phonon of 13 meV the length √(ħ/2mω) is 19.8 Å. The polaron is bound by 31.0 meV, and its mass is 1.1. With the band's anisotropy, the coupling is taken to add to the polaron's mass as α = 2.50 would in a round band. By direction and band, the masses run from about 0.37 to 1.8 or more, so one mass stands for them only roughly. None of these numbers for the electrons counts as a value, since they rest on that soft vibration.", "Holes, at a point near k = (0.06, 1, 0.26): the conductivity mass is 1.0, and α uses ⟨√m⟩² = 1.1. Summed over the polar modes, α is 2.62, and with a mean phonon of 14 meV the length √(ħ/2mω) is 16.3 Å. The polaron is bound by 37.0 meV, and its mass is 1.8. Another valley at a point near k = (0.09, 0, 0.34), 0.09 eV further from the gap, is left out. None of these numbers for the holes counts as a value, since they rest on that soft vibration."]}, "run_times": {"this_property": ["r²SCAN DFPT Γ-point phonons, permittivity and Born charges with their ground state (12 atoms, 63 k-points, further k-points of its own for the field's response): 95 s on 16 vCPUs (AMD EPYC).", "r²SCAN DFPT Γ-point phonons with their ground state (12 atoms, 216 k-points): 1.8 min on 16 vCPUs (AMD EPYC).", "r²SCAN single point with band energies, 2 runs (12 atoms, 36 k-points): 11 s (bands at 105 k-points) and 19 s (bands at 197 k-points) on 16 vCPUs (AMD EPYC).", "r²SCAN single point with band energies, 4 runs (12 atoms, 36 k-points): from 17 s (bands at 1 k-point) to 25 s (bands at 26 k-points) on 4 vCPUs (AMD EPYC), summing to 78 s.", "Together these used 68 vCPU-minutes."]}}